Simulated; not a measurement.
{"formula": "CaNb2O6", "space_group": "Pbcn", "property": "large polarons", "method": {"name": "r²SCAN, by Fröhlich's model and Feynman's solution of it, from the band masses, the Born charges and the vibrations at Γ", "program": "dft", "known_error": "In our tests on six simple semiconductors and halides, the electrons' coupling lay within 20% of the value that follows from measurements in five (listed by Devreese, arXiv:cond-mat/0004497) and was half of it in CuCl (whose measured phonon we took from memory), and holes, edges of d or f bands and compounds of Pb, Bi or Po weren't tested."}, "notes": ["Masses are in electron masses, at the polar phonons' energy from each band edge, and α is the Fröhlich coupling. The model leaves out short-range forces, which can trap a carrier whatever its α.", "Here k is in the reciprocal vectors of the cell that is given.", "The remaining notes are on the crystal's structure and ground state.", "In a wide-gap oxide of Ti, V, Nb, Ta, Mo or W, the gap in r²SCAN is typically 0 to 15% below the measured edge of absorption, by our tests."], "values": {"electron_frohlich_coupling": null, "electron_polaron_binding_meV": null, "electron_polaron_mass_m_e": null, "hole_frohlich_coupling": 4.42, "hole_polaron_binding_meV": 344, "hole_polaron_mass_m_e": null, "mean_longitudinal_polar_phonon_meV": 74}, "structure": {"cell": {"a": 15.001, "b": 5.784, "c": 5.218}, "sites": [["Ca", "4c", 0, 0.2221, 0.25], ["Nb", "8d", 0.1651, 0.3138, 0.7009], ["O", "8d", 0.0884, 0.0986, 0.5954], ["O", "8d", 0.0997, 0.4304, 0.9916], ["O", "8d", 0.243, 0.3599, 0.3766]], "relaxed_in": "r²SCAN", "starting_structure": "a measured one from the Crystallography Open Database"}, "ground_state": {"method": "r²SCAN", "program": "dft", "energy_above_hull_meV_per_atom": 0, "magnetic_order": "none"}, "notes_on_the_results": {"notes": ["ε∞ is 4.37 and ε₀ is 19.1, and 1/ε∞ − 1/ε₀, as a mean over directions, is 0.176. The longitudinal polar modes that screen most lie between 39 and 112 meV.", "Electrons, at Γ: by our interpolation, one of their bands is flat, or curves the other way, in some direction, so no mass is given, and the model isn't applied.", "Holes, at a point near k = (0, 0, 0.32): the conductivity mass is 4.1, and α uses ⟨√m⟩² = 3.2. Summed over the polar modes, α is 4.42, and with a mean phonon of 73 meV the length √(ħ/2mω) is 4.0 Å. The polaron is bound by 344 meV, and its mass is 13. So heavy a carrier, with so short a length, may really be a small polaron, which this model doesn't describe. The band is no ellipsoid, and by a rough estimate its warping could change the polaron's mass by over a fifth. So the polaron's mass counts as no value.", "Each band within 0.12 eV of an edge is calculated out to 0.4 Å⁻¹ from it, and interpolated smoothly between the calculated directions. The conductivity mass is from the carriers' mean squared speed in those bands, by Boltzmann's weights. Their kT is set to two fifths of the phonons' energy, so that a parabolic band's current would be carried at that energy.", "For the coupling and the range of masses, a band is taken as a parabola in each direction, which understates α and the polaron's mass where it flattens further out. Where it doesn't reach the phonons' energy, the parabola is fitted where it comes nearest to that, and is rough. In the coupling, a split-off band counts by its Boltzmann factor at 300 K, or is left out if it's over 0.04 eV away and flat in some direction. A polaron's mass is the conductivity mass times the factor that Feynman's whole solution gives for the ellipsoid that best fits its band."]}, "run_times": {"this_property": ["r²SCAN DFPT Γ-point phonons, permittivity and Born charges with their ground state (36 atoms, 24 k-points, 96-point k-mesh for the field's response in a reduced basis): 9.7 min on 16 vCPUs (AMD EPYC).", "r²SCAN single point with band energies, 2 runs (36 atoms, 24 k-points): 42 s (bands at 56 k-points) and 55 s (bands at 106 k-points) on 16 vCPUs.", "r²SCAN single point with band energies (36 atoms, 24 k-points, bands at 1 k-point): 51 s on 4 vCPUs (Intel Xeon).", "Together these used 3.1 vCPU-hours."]}}